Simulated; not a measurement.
{"formula": "Ca2Cu2Ga", "space_group": "Immm", "property": "surface energy and work function", "of": {"face": "(1 0 1)", "termination": "half a plane of Cu, with Ca at 1.18 Å beneath it as cut"}, "method": {"name": "r²SCAN on a slab", "program": "dft", "known_error": "In our r²SCAN tests, work functions were 0.2 eV too low on average and up to 0.7 (37 faces of 16 crystals), and five elements' mean surface energies within 21% of measurement; compounds' are untested."}, "notes": ["The surface stress is rough: in our test on one face of a metal, it went from 0.8 to 1.9 N/m with the mesh and the thickness.", "The cut leaves half of one plane on each side, and a face that ends in a whole plane can have very different values.", "The cut breaks 22.6 Ca–Cu (3.05 to 3.06 Å), 7.5 Ca–Ca (3.57 Å), 7.5 Ca–Ga (3.47 Å) and 7.5 Cu–Ga (2.53 Å) bonds per nm², for the two new faces together.", "The slab is bare and stoichiometric. A learned potential (PET-OMat) chose its cut and starting positions, from which r²SCAN relaxed it. A reconstruction may have been missed, and no other thickness was tried."], "values": {"surface_energy_J_per_m2": 0.98, "work_function_eV": 3.33, "tensile_surface_stress_averaged_over_directions_N_per_m": 0.9, "outer_atoms_move_out_from_slab_middle_A": {"Cu": -0.23}}, "structure": {"cell": {"a": 4.264, "b": 5.358, "c": 8.969}, "sites": [["Ca", "4i", 0, 0, 0.3058], ["Cu", "4g", 0, 0.2529, 0], ["Ga", "2b", 0, 0.5, 0.5]], "relaxed_in": "r²SCAN", "starting_structure": "a calculated one from the Materials Project", "slab": {"atoms": 40, "thickness_A": 15.4, "surface_cell": {"a": 5.36, "b": 9.93, "gamma": 90.0}}}, "ground_state": {"method": "r²SCAN", "program": "dft", "energy_above_hull_meV_per_atom": 0, "magnetic_order": "none"}, "notes_on_the_results": {"notes": ["Another cut of this face gives 1.01 J/m², as the mean of its two sides."]}, "run_times": {"this_property": ["The learned potential PET-OMat, first guess at the structure, which DFT may not use (5 atoms): 10 s on 4 vCPUs (AMD EPYC).", "The learned potential PET-OMat, screening and relaxations of candidate slabs, 3 runs (at most 112 atoms): from 21 s (1 face) to 76 s (13 faces) on 16 vCPUs (Intel Xeon), summing to 2.1 min.", "r²SCAN relaxation in a fixed cell, 4 runs (cell with vacuum): from 17 s (15 atoms, 63 k-points, 4 steps) to 60 s (40 atoms, 28 k-points, 5 steps) on 16 vCPUs (AMD EPYC), summing to 2.3 min.", "r²SCAN single point, 6 runs: from 22 s (15 atoms, 143 k-points, cell with vacuum) to 67 s (40 atoms, 66 k-points, cell with vacuum) on 16 vCPUs, summing to 3.8 min.", "r²SCAN single point, 2 runs (5 atoms): 37 s (2,057 k-points) and 69 s (2,145 k-points) on 4 vCPUs (AMD EPYC).", "Together these used 2.3 vCPU-hours.", "These runs were for 4 cuts of its faces together."]}}